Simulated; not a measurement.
{"formula": "ScZrSn", "space_group": "P4/nmm", "property": "orbital make-up of the electronic states", "method": {"name": "r²SCAN, with Löwdin's projections of the states", "program": "our DFT code", "known_error": "In our tests on 61 crystals, our DFT code and VASP agreed within 0.05 eV on a centre and 1 point on a share nine times in ten, but another choice of orbitals often changes a share by 10 to 60% of itself, and typically moves a centre by 0.1 eV, or by 0.3 for an early metal's d and 0.7 for a metal's p."}, "notes": ["Our DFT code projects the states on free atoms' orbitals, made orthogonal by Löwdin's method, and our own script averages over energy, so counts and shares are approximate.", "A shell's centre is the mean energy of the middle 80% of its filled states, over all its element's atoms, and its marks are the means around their 10% and 90% points. Its count includes its share of the bonds, so a formally empty shell has one too.", "Energies are from the Fermi level, and states are counted down to −17 eV. A shell may have gaps between its marks, so its centre is a mean and needn't be a level. Weight in a distant band can pull a mark far out, and the centre too.", "Densities of states are of both spins, and are converged to about 5%, except beside narrow peaks and in dips. Those at the Fermi level are averaged over about 0.1 eV, so beside a steep edge they take in its tail.", "The rest of the states lies in shells that aren't named, such as most elements' outer s, or in no orbital, as between the atoms. Most metals' empty p shells aren't projected on, so their neighbours' counts and shares take in part of that weight.", "The d shell of Sc is wide enough to take in part of the neighbours' states, so its weight in the filled states and at the Fermi level can be too high.", "These states are calculated without spin–orbit coupling, which would split Sn 5p."], "values": {"filled_shells": {"Sc 3d": {"electrons_per_atom": 1.7, "centre_eV": -1.57, "lower_mark_eV": -4.7, "upper_mark_eV": -0.5}, "Zr 4d": {"electrons_per_atom": 3.2, "centre_eV": -1.39, "lower_mark_eV": -3.9, "upper_mark_eV": -0.3}, "Sn 5s": {"electrons_per_atom": 1.4, "centre_eV": -7.68, "lower_mark_eV": -8.4, "upper_mark_eV": -5.6}, "Sn 5p": {"electrons_per_atom": 3.4, "centre_eV": -2.31, "lower_mark_eV": -3.8, "upper_mark_eV": -0.9}}, "states_at_the_fermi_level_per_eV_per_atom": 0.54, "mean_states_per_eV_per_atom_in_ranges_from_the_fermi_level": {"−1.5 to 0 eV": 0.81, "−0.3 to 0 eV": 0.6, "0 to 0.3 eV": 0.62, "0 to 1.5 eV": 0.88}, "shares_at_the_fermi_level_percent": {"Zr 4d": 51, "Sc 3d": 31, "Sn 5p": 11, "the rest": 7}, "states_at_the_fermi_level_per_eV_per_atom_of_its_element": {"Sc 3d": 0.5, "Zr 4d": 0.82, "Sn 5s": 0.005, "Sn 5p": 0.18}}, "structure": {"origin_choice": 2, "cell": {"a": 4.254, "c": 7.888}, "sites": [["Sc", "2c", 0.25, 0.25, 0.336], ["Zr", "2a", 0.75, 0.25, 0], ["Sn", "2c", 0.25, 0.25, 0.7175]], "relaxed_in": "r²SCAN", "starting_structure": "a calculated one from the Alexandria database"}, "ground_state": {"method": "r²SCAN", "program": "our DFT code", "energy_above_hull_meV_per_atom": 1, "magnetic_order": "none"}, "notes_on_the_results": {"notes": ["Within 1.5 eV of the Fermi level the density of states, per eV and atom and averaged over about 0.1 eV, is highest (1.77) at −0.80 eV. It stays above half of that from −1.08 to −0.63 eV. Within 1.5 eV of the Fermi level it is lowest (0.39) at −1.35 eV."]}, "run_times": {"this_property": ["Our DFT code, r²SCAN single point with density of states (6 atoms, 320 k-points, 2,304-point k-mesh for the density of states): 34 s on 4 vCPUs (AMD EPYC)."]}}